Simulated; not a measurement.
{"formula": "Hf2ZrZn3", "space_group": "P4/mmm", "property": "relaxed structure and formation energy", "method": {"name": "r²SCAN", "program": "dft", "known_error": "On alloys and other crystals with few anions or none in our tests, it missed measured formation enthalpies by 0.05 eV per atom and volumes by 1.5% on average. Its competing phases and elements may have used any of our builds. Put on one zero, their energies agreed within 0.13 meV per atom in nine of ten, but about one magnetic run in fifty ended in another state."}, "notes": ["A learned potential took the relaxation's first steps, and DFT finished it. No distortion of lower symmetry was looked for, except any that an order of spins or orbitals brings, so the crystal may be unstable against one.", "The values with spin–orbit coupling rest on a further run, with no atom moved. All the others leave it out.", "The hull is built from a list of measured and predicted phases of these elements, in the same method. Most of those were relaxed by a learned potential and then loosely by DFT, which in a few left the potential's cell as it was.", "In our tests the cohesive energies of 22 transition metals missed by 0.4 eV per atom on average, and a compound carries its elements' errors in proportion.", "The states at the Fermi level are averaged over about 0.1 eV.", "A label such as Zn1 counts that element's sites, in the structure's order.", "The formation energy is relative to hcp Hf, ω-Zr (lower in r²SCAN than its usual form) and hcp Zn.", "Our list of phases has no other structure of this formula, so none was compared."], "structure": {"cell": {"a": 3.288, "c": 9.915}, "sites": [["Hf", "2g", 0, 0, 0.3347], ["Zr", "1a", 0, 0, 0], ["Zn", "1d", 0.5, 0.5, 0.5], ["Zn", "2h", 0.5, 0.5, 0.1719]], "relaxed_in": "r²SCAN", "before_relaxation": {"source": "a calculated one from the Alexandria database", "space_group": "P4/mmm", "cell": {"a": 3.31, "c": 9.98}, "sites": [["Hf", "2g", 0, 0, 0.3347], ["Zr", "1a", 0, 0, 0], ["Zn", "1d", 0.5, 0.5, 0.5], ["Zn", "2h", 0.5, 0.5, 0.1718]]}}, "values": {"formation_energy_eV_per_atom": -0.266, "energy_above_hull_meV_per_atom": 22, "cohesive_energy_eV_per_atom": 4.07, "band_gap_eV": 0.0, "states_at_fermi_level_per_eV_per_atom": 0.19, "unenhanced_sommerfeld_coefficient_mJ_per_K2_per_mol_of_atoms": 0.44, "density_g_per_cm3": 9.98, "volume_Å3_per_atom": 17.86, "magnetic_order": "none", "formation_energy_with_spin_orbit_eV_per_atom": -0.267, "band_gap_with_spin_orbit_eV": 0.0, "states_at_fermi_level_with_spin_orbit_per_eV_per_atom": 0.19, "dimensions_of_bonding": 3, "is_polar": false, "nearest_neighbours_Å": {"Hf–Zn": 2.83, "Zr–Zn": 2.88}, "neighbours": {"Hf": "8 Zn (4 at 2.83 and 4 at 2.84 Å), 5 Hf (1 at 3.28 and 4 at 3.29 Å) and 1 Zr at 3.32 Å", "Zr": "8 Zn at 2.88 Å, 4 Zr at 3.29 Å and 2 Hf at 3.32 Å", "Zn1": "8 Hf at 2.84 Å and 6 Zn (2 at 3.25 and 4 at 3.29 Å)", "Zn2": "4 Hf at 2.83 Å, 4 Zr at 2.88 Å and 5 Zn (1 at 3.25 and 4 at 3.29 Å)"}, "lowest_mixture_of_other_formulas": [{"formula": "Hf2Zn", "space_group": "I4/mmm", "share_of_atoms": 0.5, "formation_energy_eV_per_atom": -0.202, "structure_is_from": "the Materials Project"}, {"formula": "ZrZn2", "space_group": "Fd-3m", "share_of_atoms": 0.5, "formation_energy_eV_per_atom": -0.374, "structure_is_from": "the Materials Project"}], "energy_above_that_mixture_meV_per_atom": 22}, "notes_on_the_results": {"notes": ["The relaxed crystal is itself among the listed phases, one from Alexandria.", "No lower state came from starting with parallel or opposed spins.", "Its electrons could fill whole bands, but these overlap the next by at least 0.74 eV.", "With spin–orbit coupling it has no gap, as the last band that the electrons could fill and the next overlap by at least 0.57 eV. Without it there is none, as they overlap by at least 0.74 eV. The two overlaps come from different k-points, so a change in them needn't all be the coupling's."]}, "run_times": {"relaxation_and_ground_state": ["The learned potential PET-MAD, first guess at the structure, which DFT may not use (6 atoms): 11 s on 4 vCPUs (AMD EPYC).", "r²SCAN single point, 10 runs: from 8 s (6 atoms, 288 k-points, light settings) to 34 s (12 atoms, 144 k-points, spin-polarised, light settings) on 4 vCPUs (AMD EPYC), summing to 2.8 min.", "r²SCAN relaxation (6 atoms, 384 k-points, 4 steps): 17 s on 4 vCPUs (AMD EPYC).", "r²SCAN single point with band energies (6 atoms, 392 k-points, bands at 205 k-points): 15 s on 4 vCPUs (AMD EPYC).", "r²SCAN single point with density of states (6 atoms, 243 k-points, 1,944-point k-mesh for the density of states): 20 s on 4 vCPUs (AMD EPYC).", "r²SCAN+SOC single point with density of states (6 atoms, 243 k-points, 1,944-point k-mesh for the density of states): 47 s on 16 vCPUs (AMD EPYC).", "r²SCAN+SOC single point with band energies (6 atoms, 243 k-points, bands at 12 k-points): 17 s on 4 vCPUs (AMD EPYC).", "Together these used 29 vCPU-minutes."]}}